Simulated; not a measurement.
{"formula": "ZnGaAlTe2Se2", "space_group": "C2", "property": "orbital make-up of the electronic states", "method": {"name": "r²SCAN+rVV10, with Löwdin's projections of the states", "program": "our DFT code", "known_error": "In our tests on 61 crystals, our DFT code and VASP agreed within 0.05 eV on a centre and 1 point on a share nine times in ten, but another choice of orbitals often changes a share by 10 to 60% of itself, and typically moves a centre by 0.1 eV, or by 0.3 for an early metal's d and 0.7 for a metal's p."}, "notes": ["Our DFT code projects the states on free atoms' orbitals, made orthogonal by Löwdin's method, and our own script averages over energy, so counts and shares are approximate.", "A shell's centre is the mean energy of the middle 80% of its filled states, over all its element's atoms, and its marks are the means around their 10% and 90% points. Its count includes its share of the bonds, so a formally empty shell has one too.", "In our tests against measurement (in arXiv:1505.05245 and arXiv:2007.11150), r²SCAN put the d states of Zn and Cd 1.6 to 3.2 eV too high.", "Energies are from the valence-band top, and states are counted down to −17 eV. A shell may have gaps between its marks, so its centre is a mean and needn't be a level. Weight in a distant band can pull a mark far out, and the centre too.", "The shares of the highest filled and the lowest empty state are means over any states that are degenerate with them. Those within 0.3 eV can differ, since a flatter band nearby can outweigh that state.", "The rest of the states lies in shells that aren't named, such as most elements' outer s, or in no orbital, as between the atoms. At the lowest empty state it is so large that the named shells are a poor description. Most metals' empty p shells aren't projected on, so their neighbours' counts and shares take in part of that weight.", "These states are calculated without spin–orbit coupling, which would split Se 4p and Te 5p.", "The remaining notes are on the crystal's structure and ground state.", "The gap in r²SCAN+rVV10 is typically 20 to 30% too narrow, by our tests.", "With spin–orbit coupling a gap in r²SCAN+rVV10 is usually too narrow, so it needn't be nearer the real one than the gap without."], "values": {"filled_shells": {"Zn 3d": {"electrons_per_atom": 10.0, "centre_eV": -6.86, "lower_mark_eV": -7.0, "upper_mark_eV": -6.6}, "Ga 4s": {"electrons_per_atom": 1.1, "centre_eV": -7.17, "lower_mark_eV": -12.8, "upper_mark_eV": -4.3}, "Ga 4p": {"electrons_per_atom": 1.8, "centre_eV": null, "lower_mark_eV": null, "upper_mark_eV": -1.6}, "Al 3p": {"electrons_per_atom": 1.7, "centre_eV": null, "lower_mark_eV": null, "upper_mark_eV": -1.6}, "Te 5s": {"electrons_per_atom": 1.7, "centre_eV": -10.86, "lower_mark_eV": -11.4, "upper_mark_eV": -6.1}, "Te 5p": {"electrons_per_atom": 4.5, "centre_eV": -2.3, "lower_mark_eV": -5.3, "upper_mark_eV": -0.6}, "Se 4p": {"electrons_per_atom": 4.7, "centre_eV": -2.85, "lower_mark_eV": -5.7, "upper_mark_eV": -1.0}}, "shares_within_0.3_eV_of_the_valence_band_top_percent": {"Te 5p": 78, "Se 4p": 11, "Te 5s": 3, "Ga 4p": 3, "Al 3p": 1, "Zn 3d": 1, "the rest": 3}, "shares_within_0.3_eV_of_the_conduction_band_bottom_percent": {"Ga 4s": 26, "Te 5p": 20, "Se 4p": 14, "Al 3p": 9, "Ga 4p": 4, "Te 5s": 1, "the rest": 24}, "shares_of_the_highest_filled_state_percent": {"Te 5p": 73, "Se 4p": 18, "Te 5s": 2, "Ga 4p": 2, "Al 3p": 2, "Zn 3d": 1, "the rest": 2}, "shares_of_the_lowest_empty_state_percent": {"Se 4p": 14, "Al 3p": 9, "Ga 4p": 9, "Ga 4s": 7, "Te 5p": 3, "Te 5s": 3, "the rest": 55}}, "structure": {"cell": {"a": 8.072, "b": 11.269, "c": 5.787, "beta": 133.89}, "sites": [["Zn", "2a", 0, 0, 0], ["Ga", "2b", 0, 0.7364, 0.5], ["Al", "2a", 0, 0.5026, 0], ["Te", "4c", 0.2268, 0.3609, 0.4956], ["Se", "4c", 0.2466, 0.6253, 0.0019]], "relaxed_in": "r²SCAN+rVV10", "starting_structure": "a calculated one from the Open Quantum Materials Database"}, "ground_state": {"method": "r²SCAN+rVV10", "program": "our DFT code", "energy_above_hull_meV_per_atom": 49, "magnetic_order": "none"}, "notes_on_the_results": {"notes": ["Part of Ga 4p lies far down, among the s bands, which pull its lower mark down to −12.6 eV, and can pull its centre too, which comes out at −5.17 eV, so neither is given as a value.", "Part of Al 3p lies far down, among the s bands, which pull its lower mark down to −12.8 eV, and can pull its centre too, which comes out at −5.41 eV, so neither is given as a value."]}, "run_times": {"this_property": ["Our DFT code, r²SCAN+rVV10 single point with density of states (7 atoms, 5×5×5 k-mesh, 11×11×11 k-mesh for the density of states): 32 s on 16 vCPUs (AMD EPYC)."]}}